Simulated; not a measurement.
{"formula": "KZnPO4", "space_group": "Pna2_1", "property": "infrared spectrum", "method": {"name": "r²SCAN, from the harmonic vibrations at Γ and the Born charges", "program": "dft", "known_error": "In our tests of r²SCAN on 200 measured infrared and Raman lines of 41 crystals, half of the frequencies were within 1.6% and nine in ten within 7%, soft ones worst, but no intensity was compared with a measurement."}, "notes": ["By symmetry, the optical modes are 21A2, seen in Raman spectra alone; and 20A1 + 20B1 + 20B2, seen in both Raman and infrared spectra.", "Only a few kinds of bond are examined in naming a mode's motion, so it may also stretch others.", "The lines are at their harmonic, transverse frequencies, and a negative one is imaginary. Stability away from Γ wasn't calculated. Intensities are areas, averaged over directions and for a mole of the formula as it's written. A relative one has the largest as 100, and is null where symmetry forbids the line. Brackets give the direction of the field that is absorbed. Only the main shares of the kinetic energy are given.", "The remaining notes are on the crystal's structure and ground state.", "A real form can lie above another if it is made at high pressure or temperature. DFT can also misrank two forms, as r²SCAN puts rutile above anatase, and hcp Co above bcc.", "The gap in r²SCAN is typically 20 to 30% too narrow, by our tests."], "caution": "Some of these results are doubtful; see the notes after them.", "values": {"infrared_active_lines": 60, "strongest_line_cm-1": null, "as_calculated_for_the_unstable_structure": {"strongest_line_cm-1": 1021, "its_intensity_km_per_mol": 733, "total_intensity_km_per_mol": 3725, "highest_polar_longitudinal_frequency_cm-1": 1179, "lines": [{"frequency_cm-1": -41, "symmetry": "A2", "relative_intensity": null, "raman_active": true, "kinetic_energy": "O 84%", "motion": "turns PO₄ groups"}, {"frequency_cm-1": 7, "symmetry": "B2 (∥ b)", "relative_intensity": 1, "raman_active": true, "kinetic_energy": "O 86%", "motion": "turns PO₄ groups"}, {"frequency_cm-1": 42, "symmetry": "A1 (∥ c)", "relative_intensity": 0, "raman_active": true, "kinetic_energy": "O 56%, Zn 31%"}, {"frequency_cm-1": 59, "symmetry": "B2 (∥ b)", "relative_intensity": 0, "raman_active": true, "kinetic_energy": "O 36%, Zn 31%, K 23%"}, {"frequency_cm-1": 63, "symmetry": "B1 (∥ a)", "relative_intensity": 0, "raman_active": true, "kinetic_energy": "O 51%, K 24%, Zn 22%"}, {"frequency_cm-1": 66, "symmetry": "A2", "relative_intensity": null, "raman_active": true, "kinetic_energy": "O 47%, Zn 28%"}, {"frequency_cm-1": 80, "symmetry": "A1 (∥ c)", "relative_intensity": 0, "raman_active": true, "kinetic_energy": "K 62%, Zn 20%, O 16%"}, {"frequency_cm-1": 91, "symmetry": "B1 (∥ a)", "relative_intensity": 0, "raman_active": true, "kinetic_energy": "K 78%"}, {"frequency_cm-1": 92, "symmetry": "B2 (∥ b)", "relative_intensity": 0, "raman_active": true, "kinetic_energy": "K 34%, Zn 33%, O 22%"}, {"frequency_cm-1": 94, "symmetry": "A2", "relative_intensity": null, "raman_active": true, "kinetic_energy": "K 56%, Zn 27%"}, {"frequency_cm-1": 97, "symmetry": "A2", "relative_intensity": null, "raman_active": true, "kinetic_energy": "K 58%, O 27%"}, {"frequency_cm-1": 103, "symmetry": "B1 (∥ a)", "relative_intensity": 0, "raman_active": true, "kinetic_energy": "K 44%, O 34%, Zn 21%"}, {"frequency_cm-1": 103, "symmetry": "A1 (∥ c)", "relative_intensity": 2, "raman_active": true, "kinetic_energy": "K 53%, O 28%"}, {"frequency_cm-1": 104, "symmetry": "B2 (∥ b)", "relative_intensity": 3, "raman_active": true, "kinetic_energy": "K 44%, Zn 27%, O 22%"}, {"frequency_cm-1": 109, "symmetry": "A1 (∥ c)", "relative_intensity": 10, "raman_active": true, "kinetic_energy": "K 58%, O 37%"}, {"frequency_cm-1": 114, "symmetry": "A2", "relative_intensity": null, "raman_active": true, "kinetic_energy": "O 39%, K 37%, Zn 22%"}, {"frequency_cm-1": 116, "symmetry": "B1 (∥ a)", "relative_intensity": 2, "raman_active": true, "kinetic_energy": "K 61%, O 25%"}, {"frequency_cm-1": 117, "symmetry": "B2 (∥ b)", "relative_intensity": 3, "raman_active": true, "kinetic_energy": "K 65%, O 28%"}, {"frequency_cm-1": 119, "symmetry": "A1 (∥ c)", "relative_intensity": 0, "raman_active": true, "kinetic_energy": "O 43%, Zn 29%, K 19%"}, {"frequency_cm-1": 128, "symmetry": "A1 (∥ c)", "relative_intensity": 0, "raman_active": true, "kinetic_energy": "O 55%, K 28%"}, {"frequency_cm-1": 128, "symmetry": "B1 (∥ a)", "relative_intensity": 1, "raman_active": true, "kinetic_energy": "K 38%, Zn 34%, O 20%"}, {"frequency_cm-1": 141, "symmetry": "A2", "relative_intensity": null, "raman_active": true, "kinetic_energy": "K 60%, Zn 25%"}, {"frequency_cm-1": 148, "symmetry": "A1 (∥ c)", "relative_intensity": 0, "raman_active": true, "kinetic_energy": "K 56%, O 31%"}, {"frequency_cm-1": 154, "symmetry": "B2 (∥ b)", "relative_intensity": 0, "raman_active": true, "kinetic_energy": "O 51%, K 37%"}, {"frequency_cm-1": 159, "symmetry": "A2", "relative_intensity": null, "raman_active": true, "kinetic_energy": "Zn 34%, O 32%, K 27%"}, {"frequency_cm-1": 163, "symmetry": "B1 (∥ a)", "relative_intensity": 1, "raman_active": true, "kinetic_energy": "Zn 42%, O 32%, K 24%"}, {"frequency_cm-1": 166, "symmetry": "B2 (∥ b)", "relative_intensity": 0, "raman_active": true, "kinetic_energy": "K 69%, O 24%"}, {"frequency_cm-1": 166, "symmetry": "B1 (∥ a)", "relative_intensity": 2, "raman_active": true, "kinetic_energy": "O 82%", "motion": "turns PO₄ groups"}, {"frequency_cm-1": 167, "symmetry": "A2", "relative_intensity": null, "raman_active": true, "kinetic_energy": "K 40%, Zn 31%, O 24%"}, {"frequency_cm-1": 203, "symmetry": "B1 (∥ a)", "relative_intensity": 10, "raman_active": true, "kinetic_energy": "O 53%, Zn 28%, P 19%", "motion": "shifts PO₄ groups"}, {"frequency_cm-1": 212, "symmetry": "B2 (∥ b)", "relative_intensity": 7, "raman_active": true, "kinetic_energy": "Zn 50%, O 41%"}, {"frequency_cm-1": 214, "symmetry": "A1 (∥ c)", "relative_intensity": 0, "raman_active": true, "kinetic_energy": "Zn 60%, O 34%"}, {"frequency_cm-1": 220, "symmetry": "A2", "relative_intensity": null, "raman_active": true, "kinetic_energy": "O 54%, Zn 33%"}, {"frequency_cm-1": 252, "symmetry": "B1 (∥ a)", "relative_intensity": 7, "raman_active": true, "kinetic_energy": "O 54%, Zn 31%"}, {"frequency_cm-1": 252, "symmetry": "A2", "relative_intensity": null, "raman_active": true, "kinetic_energy": "O 63%, P 21%, Zn 16%", "motion": "shifts PO₄ groups"}, {"frequency_cm-1": 255, "symmetry": "A1 (∥ c)", "relative_intensity": 2, "raman_active": true, "kinetic_energy": "O 54%, Zn 35%"}, {"frequency_cm-1": 261, "symmetry": "B2 (∥ b)", "relative_intensity": 10, "raman_active": true, "kinetic_energy": "O 53%, Zn 38%"}, {"frequency_cm-1": 277, "symmetry": "B1 (∥ a)", "relative_intensity": 2, "raman_active": true, "kinetic_energy": "O 62%, Zn 24%"}, {"frequency_cm-1": 285, "symmetry": "A2", "relative_intensity": null, "raman_active": true, "kinetic_energy": "O 64%, Zn 23%"}, {"frequency_cm-1": 286, "symmetry": "A1 (∥ c)", "relative_intensity": 14, "raman_active": true, "kinetic_energy": "O 54%, Zn 37%"}, {"frequency_cm-1": 289, "symmetry": "B2 (∥ b)", "relative_intensity": 3, "raman_active": true, "kinetic_energy": "O 51%, Zn 36%"}, {"frequency_cm-1": 328, "symmetry": "B2 (∥ b)", "relative_intensity": 0, "raman_active": true, "kinetic_energy": "O 78%, Zn 17%", "motion": "turns PO₄ groups"}, {"frequency_cm-1": 332, "symmetry": "A1 (∥ c)", "relative_intensity": 0, "raman_active": true, "kinetic_energy": "O 89%", "motion": "turns PO₄ groups"}, {"frequency_cm-1": 335, "symmetry": "A2", "relative_intensity": null, "raman_active": true, "kinetic_energy": "O 66%, Zn 25%", "motion": "turns PO₄ groups"}, {"frequency_cm-1": 345, "symmetry": "B1 (∥ a)", "relative_intensity": 1, "raman_active": true, "kinetic_energy": "O 64%, Zn 28%", "motion": "turns PO₄ groups"}, {"frequency_cm-1": 422, "symmetry": "A1 (∥ c)", "relative_intensity": 0, "raman_active": true, "kinetic_energy": "O 86%", "motion": "bends PO₄ groups"}, {"frequency_cm-1": 426, "symmetry": "B1 (∥ a)", "relative_intensity": 0, "raman_active": true, "kinetic_energy": "O 89%", "motion": "bends PO₄ groups"}, {"frequency_cm-1": 427, "symmetry": "A2", "relative_intensity": null, "raman_active": true, "kinetic_energy": "O 88%", "motion": "bends PO₄ groups"}, {"frequency_cm-1": 431, "symmetry": "B2 (∥ b)", "relative_intensity": 2, "raman_active": true, "kinetic_energy": "O 92%", "motion": "bends PO₄ groups"}, {"frequency_cm-1": 440, "symmetry": "A1 (∥ c)", "relative_intensity": 5, "raman_active": true, "kinetic_energy": "O 87%", "motion": "bends PO₄ groups"}, {"frequency_cm-1": 447, "symmetry": "A2", "relative_intensity": null, "raman_active": true, "kinetic_energy": "O 86%", "motion": "bends PO₄ groups"}, {"frequency_cm-1": 455, "symmetry": "B1 (∥ a)", "relative_intensity": 0, "raman_active": true, "kinetic_energy": "O 89%", "motion": "bends PO₄ groups"}, {"frequency_cm-1": 460, "symmetry": "B2 (∥ b)", "relative_intensity": 0, "raman_active": true, "kinetic_energy": "O 88%", "motion": "bends PO₄ groups"}, {"frequency_cm-1": 572, "symmetry": "A1 (∥ c)", "relative_intensity": 2, "raman_active": true, "kinetic_energy": "O 74%, P 23%", "motion": "bends PO₄ groups"}, {"frequency_cm-1": 573, "symmetry": "B2 (∥ b)", "relative_intensity": 13, "raman_active": true, "kinetic_energy": "O 74%, P 23%", "motion": "bends PO₄ groups"}, {"frequency_cm-1": 574, "symmetry": "A2", "relative_intensity": null, "raman_active": true, "kinetic_energy": "O 77%, P 18%", "motion": "bends PO₄ groups"}, {"frequency_cm-1": 577, "symmetry": "B1 (∥ a)", "relative_intensity": 0, "raman_active": true, "kinetic_energy": "O 77%, P 18%", "motion": "bends PO₄ groups"}, {"frequency_cm-1": 591, "symmetry": "B2 (∥ b)", "relative_intensity": 2, "raman_active": true, "kinetic_energy": "O 68%, P 31%", "motion": "bends PO₄ groups"}, {"frequency_cm-1": 594, "symmetry": "B1 (∥ a)", "relative_intensity": 13, "raman_active": true, "kinetic_energy": "O 69%, P 29%", "motion": "bends PO₄ groups"}, {"frequency_cm-1": 596, "symmetry": "A2", "relative_intensity": null, "raman_active": true, "kinetic_energy": "O 74%, P 24%", "motion": "bends PO₄ groups"}, {"frequency_cm-1": 597, "symmetry": "A1 (∥ c)", "relative_intensity": 13, "raman_active": true, "kinetic_energy": "O 71%, P 26%", "motion": "bends PO₄ groups"}, {"frequency_cm-1": 602, "symmetry": "B2 (∥ b)", "relative_intensity": 0, "raman_active": true, "kinetic_energy": "O 75%, P 23%", "motion": "bends PO₄ groups"}, {"frequency_cm-1": 604, "symmetry": "B1 (∥ a)", "relative_intensity": 3, "raman_active": true, "kinetic_energy": "O 78%, P 20%", "motion": "bends PO₄ groups"}, {"frequency_cm-1": 604, "symmetry": "A1 (∥ c)", "relative_intensity": 3, "raman_active": true, "kinetic_energy": "O 75%, P 21%", "motion": "bends PO₄ groups"}, {"frequency_cm-1": 615, "symmetry": "A2", "relative_intensity": null, "raman_active": true, "kinetic_energy": "O 76%, P 20%", "motion": "bends PO₄ groups"}, {"frequency_cm-1": 963, "symmetry": "B1 (∥ a)", "relative_intensity": 9, "raman_active": true, "kinetic_energy": "O 92%", "motion": "stretches P–O"}, {"frequency_cm-1": 967, "symmetry": "B2 (∥ b)", "relative_intensity": 3, "raman_active": true, "kinetic_energy": "O 94%", "motion": "stretches P–O"}, {"frequency_cm-1": 968, "symmetry": "A2", "relative_intensity": null, "raman_active": true, "kinetic_energy": "O 93%", "motion": "stretches P–O"}, {"frequency_cm-1": 969, "symmetry": "A1 (∥ c)", "relative_intensity": 5, "raman_active": true, "kinetic_energy": "O 91%", "motion": "stretches P–O"}, {"frequency_cm-1": 996, "symmetry": "A1 (∥ c)", "relative_intensity": 99, "raman_active": true, "kinetic_energy": "O 59%, P 41%", "motion": "stretches P–O antisymmetrically"}, {"frequency_cm-1": 998, "symmetry": "B2 (∥ b)", "relative_intensity": 21, "raman_active": true, "kinetic_energy": "O 58%, P 42%", "motion": "stretches P–O antisymmetrically"}, {"frequency_cm-1": 1007, "symmetry": "A2", "relative_intensity": null, "raman_active": true, "kinetic_energy": "O 59%, P 41%", "motion": "stretches P–O antisymmetrically"}, {"frequency_cm-1": 1015, "symmetry": "B1 (∥ a)", "relative_intensity": 0, "raman_active": true, "kinetic_energy": "O 59%, P 41%", "motion": "stretches P–O antisymmetrically"}, {"frequency_cm-1": 1021, "symmetry": "B2 (∥ b)", "relative_intensity": 100, "raman_active": true, "kinetic_energy": "O 62%, P 38%", "motion": "stretches P–O antisymmetrically"}, {"frequency_cm-1": 1022, "symmetry": "A1 (∥ c)", "relative_intensity": 19, "raman_active": true, "kinetic_energy": "O 62%, P 38%", "motion": "stretches P–O antisymmetrically"}, {"frequency_cm-1": 1058, "symmetry": "B1 (∥ a)", "relative_intensity": 60, "raman_active": true, "kinetic_energy": "O 62%, P 38%", "motion": "stretches P–O antisymmetrically"}, {"frequency_cm-1": 1068, "symmetry": "A2", "relative_intensity": null, "raman_active": true, "kinetic_energy": "O 62%, P 38%", "motion": "stretches P–O antisymmetrically"}, {"frequency_cm-1": 1092, "symmetry": "A1 (∥ c)", "relative_intensity": 0, "raman_active": true, "kinetic_energy": "O 65%, P 35%", "motion": "stretches P–O antisymmetrically"}, {"frequency_cm-1": 1124, "symmetry": "B1 (∥ a)", "relative_intensity": 49, "raman_active": true, "kinetic_energy": "O 65%, P 34%", "motion": "stretches P–O antisymmetrically"}, {"frequency_cm-1": 1131, "symmetry": "A2", "relative_intensity": null, "raman_active": true, "kinetic_energy": "O 63%, P 37%", "motion": "stretches P–O antisymmetrically"}, {"frequency_cm-1": 1145, "symmetry": "B2 (∥ b)", "relative_intensity": 0, "raman_active": true, "kinetic_energy": "O 66%, P 34%", "motion": "stretches P–O antisymmetrically"}]}}, "structure": {"cell": {"a": 8.513, "b": 8.991, "c": 5.305}, "sites": [["K", "4a", 0.0029, 0.236, 0], ["Zn", "4a", 0.1965, 0.5845, 0.0092], ["P", "4a", 0.2087, 0.4238, 0.506], ["O", "4a", 0.0303, 0.4214, 0.48], ["O", "4a", 0.2178, 0.9366, 0.7398], ["O", "4a", 0.235, 0.7815, 0.1404], ["O", "4a", 0.2375, 0.0592, 0.1637]], "relaxed_in": "r²SCAN", "starting_structure": "a calculated one from the Materials Project"}, "ground_state": {"method": "r²SCAN", "program": "dft", "energy_above_hull_meV_per_atom": 10, "magnetic_order": "none"}, "notes_on_the_results": {"notes": ["The second strongest line, at 996 cm⁻¹, is 99% as strong as the strongest, so a small error could make them change places. No line or strength counts as a value, since the structure is unstable.", "The Born charges, as means over directions and each element's atoms, are 1.20 for K, 2.06 for Zn, 3.35 for P and −1.65 for O. A line's dipole needn't follow from the mean Born charges, since their principal values run from −2.76 to −1.00 for O.", "An imaginary frequency means that in r²SCAN the crystal would distort along that vibration. Moving the atoms along the vibration at 41i cm⁻¹ would lower the space group to P2_1.", "The polar mode at 7 cm⁻¹ is so soft that a small error in the forces would move it far.", "The remaining notes are on the crystal's structure and ground state.", "The crystal lies 10 meV per atom above another structure of this formula, one from the Materials Project in space group P6_3."]}, "run_times": {"this_property": ["r²SCAN DFPT Γ-point phonons, permittivity and Born charges with their ground state (28 atoms, 24 k-points, further k-points of its own for the field's response): 89 s on 16 vCPUs (AMD EPYC)."]}}